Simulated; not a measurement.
{"formula": "Cu2CoCl4", "space_group": "I-42m", "property": "effective masses", "method": {"name": "r²SCAN+U without spin–orbit coupling or phonons, as the bare bands' conductivity masses, averaged over each edge's carriers at 300 K", "program": "The DFT code and BoltzTraP2 26.3.1"}, "notes": ["A carrier's mass is the harmonic mean over directions.", "The distance to the next band is the least at one k-point, among the states within 0.1 eV of the edge.", "The masses are averaged over magnetic domains.", "The moments are held in their order, which a real crystal may have lost at 300 K. Another order, even of nearly the same energy, can halve or double a heavy mass.", "These masses can depend strongly on the U, and with the same U two codes differed by a quarter in one of our tests. Real carriers in such a crystal may hop as small polarons, which are left out.", "The remaining notes are on the crystal's structure and ground state.", "r²SCAN binds monovalent Cu in halides too weakly against divalent Cu and the metal, by 0.3 to 0.5 eV for each Cu atom in our tests against measurement. So it makes the real CuCl, CuBr and CuI unstable, and halides with less Cu too stable.", "In our tests on five chlorides and bromides, the gap in r²SCAN with a U was up to 1.5 eV too narrow.", "r²SCAN+U can choose the wrong magnetic order, or give one to a crystal that really has none."], "caution": "Some of these results are doubtful; see the notes after them.", "structure": {"cell": {"a": 5.371, "c": 10.448}, "sites": [["Cu", "4d", 0, 0.5, 0.25], ["Co", "2a", 0, 0, 0], ["Cl", "8i", 0.2484, 0.2484, 0.1239]], "relaxed_in": "r²SCAN+U (U = 2.3 eV on Co)", "starting_structure": "a calculated one, made by putting other elements into a structure from the Materials Project or the Crystallography Open Database and relaxing it with the learned potential PET-OMat"}, "values": {"electron_mass_mₑ": 15, "electron_masses_by_direction_mₑ": {"in the ab plane": 18, "along c": 11}, "electron_density_of_states_mass_mₑ": 10, "effective_density_of_conduction_states_at_300_K_per_cm3": 8.4e+20, "distance_to_the_next_conduction_band_of_its_spin_eV": 0.01, "hole_mass_mₑ": 9.1, "hole_masses_by_direction_mₑ": {"in the ab plane": 6.8, "along c": 28}, "hole_density_of_states_mass_mₑ": 14, "effective_density_of_valence_states_at_300_K_per_cm3": 1.4e+21, "distance_to_the_next_valence_band_of_its_spin_eV": 0.0}, "ground_state": {"method": "r²SCAN+U", "program": "dft", "energy_above_hull_meV_per_atom": 33, "magnetic_order": "antiferromagnetic"}, "notes_on_the_results": {"notes": ["Two bands of one spin meet at the valence top, to within 5 meV.", "The gap of these bands, 1.60 eV, is well under HSE06's, 3.04, but HSE06 can overstate the gaps of such compounds, so either may be the nearer.", "The magnetic cell is twice as large as the crystal's primitive cell. That folds the bands, so the next band can be the same one, brought from another wavevector."], "on_the_method": {"known_error": "We have no test on magnets or on bands as narrow as its electrons' and holes', whose masses depend strongly on the functional and the U, and whose real carriers often hop as small polarons."}}, "run_times": {"this_property": ["r²SCAN+U single point with band energies, 5 runs (14 atoms, 128 k-points, spin-polarised): from 38 s (bands at 57 k-points) to 3.2 min (bands at 294 k-points) on 16 vCPUs (Intel Xeon), summing to 12 min.", "BoltzTraP2, band interpolation and Boltzmann transport (14 atoms, 22 bands, 556 irreducible k-points): 11 s on 4 vCPUs (Intel Xeon).", "Together these used 3.1 vCPU-hours."]}}